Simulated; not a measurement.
{"formula": "C13H10N2O4", "space_group": "P2_1", "property": "spin–orbit splittings at the band edges", "method": {"name": "r²SCAN with spin–orbit coupling", "program": "dft", "known_error": "In our tests on 11 semiconductors with no atom heavier than tellurium, r²SCAN's split-off energies were typically 5% under the measured ones (in Carrier and Wei, arXiv:cond-mat/0403409), while its gaps are usually too narrow, and its spin splittings have had only one test against measurement (Sakano et al., arXiv:1205.3005)."}, "notes": ["The bands, and so the gap, were made self-consistent with spin–orbit coupling, with no atom moved.", "Coordinates of k are in the reciprocal axes of the conventional cell.", "The remaining notes are on the crystal's structure and ground state.", "In a crystal of molecules, the gap in r²SCAN+rVV10 was typically 35 to 45% narrower than by G₀W₀ in our tests."], "values": {"r²SCAN_gap_without_the_coupling_eV": 2.34, "r²SCAN_gap_with_the_coupling_eV": 2.34, "valence_top_at": "Γ", "conduction_bottom_at": "zone-boundary point k = (0.5, 0.5, 0)", "valence_spin_splitting_meV": 0, "valence_spin_splitting_coefficient_α_eV_Å": "under 0.05", "conduction_spin_splitting_meV": 0}, "structure": {"cell": {"a": 5.946, "b": 5.064, "c": 18.27, "beta": 91.42}, "sites": [["C", "2a", 0.0098, 0, 0.1161], ["C", "2a", 0.0914, 0.6199, 0.8248], ["C", "2a", 0.1038, 0.2991, 0.9207], ["C", "2a", 0.1736, 0.8756, 0.5533], ["C", "2a", 0.1865, 0.0786, 0.6045], ["C", "2a", 0.1707, 0.2294, 0.2665], ["C", "2a", 0.3057, 0.5528, 0.8032], ["C", "2a", 0.3159, 0.2273, 0.8975], ["C", "2a", 0.3487, 0.6945, 0.5496], ["C", "2a", 0.3707, 0.0971, 0.6523], ["C", "2a", 0.42, 0.353, 0.84], ["C", "2a", 0.466, 0.2105, 0.4027], ["C", "2a", 0.4562, 0.4115, 0.3505], ["H", "2a", 0.0281, 0.1991, 0.9662], ["H", "2a", 0.0286, 0.8593, 0.5164], ["H", "2a", 0.0525, 0.2229, 0.6084], ["H", "2a", 0.1741, 0.0638, 0.0991], ["H", "2a", 0.2377, 0.6197, 0.2804], ["H", "2a", 0.3314, 0.0678, 0.4058], ["H", "2a", 0.3778, 0.6538, 0.7571], ["H", "2a", 0.3439, 0.538, 0.5091], ["H", "2a", 0.3803, 0.2536, 0.6925], ["H", "2a", 0.4137, 0.7925, 0.1757], ["O", "2a", 0.0218, 0.3175, 0.214], ["O", "2a", 0.2004, 0.9962, 0.2802], ["O", "2a", 0.3385, 0.8926, 0.9827], ["O", "2a", 0.3789, 0.4501, 0.0879], ["N", "2a", 0.2767, 0.4354, 0.2989], ["N", "2a", 0.4336, 0.009, 0.9335]], "relaxed_in": "r²SCAN+rVV10", "starting_structure": "a measured one from the Crystallography Open Database"}, "ground_state": {"method": "r²SCAN+rVV10", "program": "dft", "energy_above_hull_meV_per_atom": 331, "magnetic_order": "none"}, "notes_on_the_results": {"notes": ["Without the coupling, neither edge is a threefold level that lies clear of the other bands, so no split-off energy is given.", "Spins at the valence edge: the band's two branches lie within 1 meV of each other. Near Γ they have no splitting that is linear in k, or one with a coefficient under 0.05 eV Å.", "Spins at the conduction edge: the band's two branches lie within 1 meV of each other. At the zone-boundary point k = (0.5, 0.5, 0) the level is fourfold, or nearly, so no one linear coefficient describes it."]}, "run_times": {"this_property": ["r²SCAN single point, 2 runs (58 atoms): 8 s (18 k-points) and 26 s (84 k-points) on 16 vCPUs (Intel Xeon).", "r²SCAN single point with band energies, 2 runs (58 atoms, 18 k-points): 25 s (bands at 31 k-points) and 48 s (bands at 54 k-points) on 16 vCPUs (Intel Xeon).", "r²SCAN+SOC single point with band energies (58 atoms, 18 k-points, with a search for the band edges over many further k-points): 4.7 min on 16 vCPUs (Intel Xeon).", "Together these used 1.7 vCPU-hours."]}}